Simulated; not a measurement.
{"formula": "SrCoGa6", "space_group": "P4/mmm", "property": "plasma frequency and Fermi velocity", "method": {"name": "r²SCAN", "program": "The DFT code and BoltzTraP2 26.3.1", "known_error": "In our tests on 28 metals, its plasma frequencies missed the measured ones by 13% in the median and were mostly too high, most of all in the magnets Fe and FeSn, at 1.7 and 2.6 times the measured."}, "notes": ["BoltzTraP2 interpolated the bands from 354 irreducible k-points. The sums over the Fermi surface are at 300 K, without spin–orbit coupling. The plasma frequency is Drude's, unscreened. All electrons are taken to have one mean free path λ, which isn't calculated. Correlations that make electrons heavier are left out.", "The remaining notes are on the crystal's structure and ground state.", "r²SCAN puts the magnetic metals Cr, Fe and Co too low in energy beside many of their compounds, so one that has been made can seem unstable, most of all where that element is among its competing phases."], "values": {"plasma_frequency_eV": 4.85, "rms_fermi_velocity_1e5_m_per_s": 6.49, "resistivity_times_mean_free_path_1e-16_ohm_m2": 14.3, "lowest_plasma_frequency_eV": 3.93, "highest_plasma_frequency_eV": 5.26, "resistivity_times_mean_free_path_along_best_axis_1e-16_ohm_m2": 12.2, "resistivity_times_mean_free_path_along_worst_axis_1e-16_ohm_m2": 21.6}, "structure": {"cell": {"a": 4.215, "c": 8.201}, "sites": [["Sr", "1a", 0, 0, 0], ["Co", "1b", 0, 0, 0.5], ["Ga", "2h", 0.5, 0.5, 0.1514], ["Ga", "4i", 0, 0.5, 0.3422]], "relaxed_in": "r²SCAN", "starting_structure": "a calculated one from the Alexandria database"}, "ground_state": {"method": "r²SCAN", "program": "dft", "energy_above_hull_meV_per_atom": 60, "magnetic_order": "none"}, "notes_on_the_results": {"notes": ["The plasma frequency is 5.26 eV in the ab plane and 3.93 along c, with a root mean square of 4.85. On their own k-mesh, these sums have 0.39 states per eV and atom at the Fermi level.", "The resistivity times λ is 12.2 × 10⁻¹⁶ Ω m² in the ab plane and 21.6 along c, with a harmonic mean of 14.3."]}, "run_times": {"this_property": ["r²SCAN single point with band energies, 2 runs (8 atoms, 294 k-points): 9 s (bands at 147 k-points) and 16 s (bands at 60 k-points) on 4 vCPUs (AMD EPYC).", "r²SCAN single point with band energies, 3 runs (8 atoms, 294 k-points): from 8 s (bands at 354 k-points) to 11 s (bands at 320 k-points) on 16 vCPUs (AMD EPYC), summing to 30 s.", "BoltzTraP2, band interpolation and Boltzmann transport, 3 runs (8 atoms, 4 bands): from 7 s (60 irreducible k-points) to 8 s (354 irreducible k-points) on 4 vCPUs (AMD EPYC), summing to 23 s.", "Together these used 11 vCPU-minutes."]}}